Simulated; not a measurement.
{"formula": "LaBiCu2O2S2", "space_group": "P4mm", "property": "point defect", "of": {"defect": "La vacancy"}, "method": {"name": "r²SCAN supercell at one k-point, searched from several starting structures in PBEsol, corrected for its size, and set against HSE06's band edges", "program": "VASP 6.6.1, with our DFT code for the band edges and the permittivity, and pydefect 0.10.1 for the correction"}, "notes": ["Charges from +1 to −3 were calculated, in a supercell of 64 atoms whose images lie 11.1 Å apart. There, at one mean-value k-point, away from Γ, VASP relaxed 24 defect structures with PBEsol, and then, with r²SCAN, the best at each charge that the defect held. A relaxation stops, often at its first step in the second functional, once it is predicted to gain under 4 meV more in the first or 8 meV in the second, and that gain is counted. One that runs out of steps may have up to 50 meV left. The size correction (after Kumagai and Oba) uses a static permittivity of 22 to 44 by axis.", "At a charge of −1 or above, the vacancy's holes can bond the anions around it in many ways. So further starting structures brought those anions together, or moved one towards the empty site. The most promising new structures, if any, were also relaxed in r²SCAN, and count where it finds them clearly lower. A still lower one isn't ruled out.", "The remaining notes are on the crystal's structure and ground state.", "r²SCAN binds monovalent Cu in oxides too weakly against divalent Cu and the metal, by about 0.1 eV for each Cu atom in our test against measurement. So it makes Cu₂O unstable against CuO and Cu, though the real one is stable.", "The ground state's two gaps alone don't show whether spin–orbit coupling has inverted the bands.", "r²SCAN puts Cu's and Ag's filled d levels too high, so such a compound's gap is typically 0.6 to 1.1 eV too narrow, and can close.", "With spin–orbit coupling a gap in r²SCAN is usually too narrow, unless the bands are inverted, so it needn't be nearer the real one than the gap without."], "caution": "Some of these results are doubtful; see the notes after them.", "values": {"host_band_gap_eV": 1.42, "stable_charges": [-2, -3], "further_charges_may_be_stable": true, "transition_levels": [{"charges": "-2/-3", "above_valence_band_eV": null, "below_conduction_band_eV": null}], "formation_energy_with_fermi_level_at_valence_band_top_eV": {"-2": null, "-3": 4.16}, "formation_energy_with_fermi_level_in_mid_gap_eV": 2.03, "growth_for_these_energies": {"favours_the_defect": "most", "chemical_potentials_from_elements_at_0_K_eV": {"La": -6.09}, "in_equilibrium_with": ["elemental Cu", "solid BiCuOS from OQMD", "solid LaCuOS from the Materials Project", "solid BiCuS₂ from the Materials Project", "solid La₂O₂(SO₄) from the Materials Project"]}, "opposite_growth": {"chemical_potentials_from_elements_at_0_K_eV": {"La": -6.02}, "in_equilibrium_with": ["elemental Bi", "solid BiCuOS from OQMD", "solid LaCuOS from the Materials Project"], "adds_to_formation_energy_eV": 0.07}}, "structure": {"cell": {"a": 3.924, "c": 8.579}, "sites": [["La", "1a", 0, 0, 0], ["Bi", "1b", 0.5, 0.5, 0.2965], ["Cu", "2c", 0.5, 0, 0.6567], ["O", "2c", 0.5, 0, 0.1614], ["S", "1a", 0, 0, 0.5071], ["S", "1b", 0.5, 0.5, 0.8286]], "relaxed_in": "r²SCAN", "starting_structure": "a calculated one from the Open Quantum Materials Database"}, "ground_state": {"method": "r²SCAN", "program": "our DFT code", "energy_above_hull_meV_per_atom": 2, "magnetic_order": "none"}, "notes_on_the_results": {"notes": ["Aligned by the mean electrostatic potential, HSE06's valence-band top lies 0.66 eV below r²SCAN's, and its conduction-band bottom 0.01 eV above r²SCAN's, whose gap is 0.75 eV with the supercell's settings. These values leave out spin–orbit coupling, which narrows the ground state's gap by 0.22 eV. Unless it is said below, a deep level stays put while those edges move, so its depth changes by that edge's shift.", "The level (−2/−3) isn't settled: at a charge of −2, no state was found that holds its hole, but with a calculated band mass of 2.1 free-electron masses that would be bound too tightly for a hydrogen-like model. It isn't known whether the defect can turn positive.", "At a charge of −3, its 4 nearest O (at first 2.40 Å away) move about 0.15 Å outwards.", "At a charge of −1 it or the atoms near it can rearrange, but the best such structure that was found misses being stable by 0.63 eV where it comes nearest: one O atom nearby moves 1.4 Å, and then has 1 S at 1.70 Å.", "These energies put the crystal 2 meV per atom above its competing phases of other formulas, which is within the functional's error, so it is taken as level with them, which narrows the chemical potentials' range or fixes them.", "These further numbers aren't settled. By r²SCAN's own states, at +1, 0, −1 and −3, (0/−1) lies 3.14 eV inside the valence band. A level so far inside a band says little of the defect, since one of its two states is then far from the lowest at its charge. With a calculated band mass of 2.1 free-electron masses, a hydrogen-like model would bind the hole at a charge of −2 by roughly 0.21 eV, though it doesn't hold for so tight an orbit.", "Whether a charge more positive than −2 is stable isn't known, since that turns on an energy that this method can't give.", "These numbers aren't settled, and are only for information. With the Fermi level at the valence-band top, the formation energy came out at 6.32 eV at a charge of +1, 3.84 eV or less at 0, 3.86 eV or less at −1 and 3.96 eV or less at −2. A bound isn't a run's energy, but that of the next charge with a weakly bound carrier added.", "O₂ is taken as no richer than at 1000 K and 1 bar, and all else is at 0 K. With the Fermi level less than 0.03 eV below the conduction-band bottom its energy is below zero, so it would form until it had pushed the Fermi level back.", "The size correction reaches 1.7 eV, so the energy at a charge of −3 is less sure. Only the nearest neighbours are listed, so longer bonds may be left out."], "on_the_method": {"known_error": "This sort of defect wasn't checked systematically, but donors' levels deeper than 0.1 eV were 0.4 eV from measured ones on average, and anion vacancies' 0.6 eV; formation energies were 0.5 eV off for Schottky and Frenkel pairs, nearly all in halides, and a like calculation of neutral oxygen vacancies was 0.8 eV off."}}, "run_times": {"this_property": ["Our DFT code, r²SCAN single point, 2 runs (8 atoms): 11 s (64 k-points) and 16 s (294 k-points) on 4 vCPUs (Intel Xeon).", "Our DFT code, HSE06 single point (8 atoms, 128 k-points): 41 s on 16 vCPUs (Intel Xeon).", "Our DFT code, r²SCAN single point with band energies (8 atoms, 128 k-points, bands at 4 k-points): 11 s on 4 vCPUs (Intel Xeon).", "Our DFT code, r²SCAN DFPT Γ-point phonons, permittivity and Born charges with their ground state (8 atoms, 294 k-points, further k-points of its own for the field's response): 53 s on 16 vCPUs (AMD EPYC).", "pydefect, finite-size charge corrections, 25 runs: 2 to 5 s each on 4 vCPUs, summing to 63 s.", "Its runs, timed or not, include those on the perfect crystal, and any on an element, but not those behind its hull of competing phases."]}}